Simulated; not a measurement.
{"formula": "YScInGa", "space_group": "P4mm", "property": "plasma frequency and Fermi velocity", "method": {"name": "r²SCAN", "program": "The DFT code and BoltzTraP2 26.3.1", "known_error": "In our tests on 28 metals, its plasma frequencies missed the measured ones by 13% in the median and were mostly too high, most of all in the magnets Fe and FeSn, at 1.7 and 2.6 times the measured."}, "notes": ["BoltzTraP2 interpolated the bands from 216 irreducible k-points. The sums over the Fermi surface are at 300 K, without spin–orbit coupling. The plasma frequency is Drude's, unscreened. All electrons are taken to have one mean free path λ, which isn't calculated. Correlations that make electrons heavier are left out."], "values": {"plasma_frequency_eV": 3.77, "rms_fermi_velocity_1e5_m_per_s": 4.56, "resistivity_times_mean_free_path_1e-16_ohm_m2": 19.3, "lowest_plasma_frequency_eV": 3.66, "highest_plasma_frequency_eV": 3.82, "resistivity_times_mean_free_path_along_best_axis_1e-16_ohm_m2": 19.0, "resistivity_times_mean_free_path_along_worst_axis_1e-16_ohm_m2": 20.1}, "structure": {"cell": {"a": 3.529, "c": 7.228}, "sites": [["Y", "1a", 0, 0, 0], ["Sc", "1a", 0, 0, 0.4678], ["In", "1b", 0.5, 0.5, 0.7144], ["Ga", "1b", 0.5, 0.5, 0.2548]], "relaxed_in": "r²SCAN", "starting_structure": "a calculated one from the Alexandria database"}, "ground_state": {"method": "r²SCAN", "program": "dft", "energy_above_hull_meV_per_atom": 86, "magnetic_order": "none"}, "notes_on_the_results": {"notes": ["The plasma frequency is 3.82 eV in the ab plane and 3.66 along c, with a root mean square of 3.77. On their own k-mesh, these sums have 0.59 states per eV and atom at the Fermi level.", "The resistivity times λ is 19.0 × 10⁻¹⁶ Ω m² in the ab plane and 20.1 along c, with a harmonic mean of 19.3."]}, "run_times": {"this_property": ["r²SCAN single point with band energies, 3 runs (4 atoms, 486 k-points): from 11 s (bands at 92 k-points) to 25 s (bands at 320 k-points) on 4 vCPUs (AMD EPYC), summing to 52 s.", "BoltzTraP2, band interpolation and Boltzmann transport, 2 runs (4 atoms, 5 bands): 7 s (92 irreducible k-points) and 8 s (216 irreducible k-points) on 4 vCPUs (AMD EPYC).", "Together these used 4.5 vCPU-minutes."]}}